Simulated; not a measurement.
{"formula": "FeThF6", "space_group": "I4/mmm", "property": "effective masses", "method": {"name": "r²SCAN+U without spin–orbit coupling or phonons, as the bare bands' conductivity masses, averaged over each edge's carriers at 300 K", "program": "The DFT code and BoltzTraP2 26.3.1"}, "notes": ["A carrier's mass is the harmonic mean over directions.", "The distance to the next band is the least at one k-point, among the states within 0.1 eV of the edge.", "A density-of-states mass is that of one band with both spins which would hold as many carriers.", "The moments are held in their order, which a real crystal may have lost at 300 K. Another order, even of nearly the same energy, can halve or double a heavy mass.", "Values are capped at 50 mₑ. A heavier mass is only rough, and the interpolation's noise can make it far too light.", "These masses can depend strongly on the U, and with the same U two codes differed by a quarter in one of our tests. Real carriers in such a crystal may hop as small polarons, which are left out.", "In reality an actinide's 5f bands are much changed by spin–orbit coupling and by correlation, which are left out, so the figures for any edge that is made of them are only a rough guide.", "Coordinates of k are in the reciprocal axes of the conventional cell.", "The remaining notes are on the crystal's structure and ground state.", "In our tests on five chlorides and bromides, the gap in r²SCAN with a U was up to 1.5 eV too narrow. We have tested no fluoride, whose gap may be several eV too narrow.", "r²SCAN+U can choose the wrong magnetic order, or give one to a crystal that really has none."], "caution": "Some of these results are doubtful; see the notes after them.", "values": {"electron_mass_mₑ": 3.0, "electron_masses_by_direction_mₑ": {"in the ab plane": 3.1, "along c": 3.0}, "electron_density_of_states_mass_mₑ": 1.2, "effective_density_of_conduction_states_at_300_K_per_cm3": 3.3e+19, "conduction_bottom_at": "Γ", "distance_to_the_next_conduction_band_of_its_spin_eV": 0.01, "distance_to_the_conduction_bottom_of_the_other_spin_eV": 0.12, "hole_mass_mₑ": 25, "hole_masses_by_direction_mₑ": {"in the ab plane": 17, "along c": "over 50"}, "hole_density_of_states_mass_mₑ": 15, "effective_density_of_valence_states_at_300_K_per_cm3": 1.5e+21, "valence_top_at": "zone-boundary point k = (0.5, 0.5, 0)", "distance_to_the_next_valence_band_of_its_spin_eV": "over 3", "distance_to_the_valence_top_of_the_other_spin_eV": 1.89}, "structure": {"cell": {"a": 6.113, "c": 8.552}, "sites": [["Fe", "2a", 0, 0, 0], ["Th", "2b", 0, 0, 0.5], ["F", "4e", 0, 0, 0.236], ["F", "8h", 0.2426, 0.2426, 0]], "relaxed_in": "r²SCAN+U (U = 2.5 eV on Fe)", "starting_structure": "a calculated one from the Alexandria database"}, "ground_state": {"method": "r²SCAN+U", "program": "dft", "energy_above_hull_meV_per_atom": 104, "magnetic_order": "ferromagnetic", "kind_of_order_is_decided_in_this_method": false}, "notes_on_the_results": {"notes": ["Holes, whose edge lies at the zone-boundary point k = (0.5, 0.5, 0): 16.8 mₑ in the ab plane and 36000 along c, with a harmonic mean of 25.1. Their density-of-states mass, that of one band with both spins which would hold as many carriers as all their valleys do, is 15.2 mₑ. At the edge's own wavevector, the next band of its spin lies 4.30 eV lower. Among the states within 0.1 eV of the edge, that vertical distance falls to about 4.20 eV. The other spin's edge lies about 1.89 eV lower.", "The remaining notes are on the crystal's structure and ground state.", "The magnetic order is undecided, since the lowest states are too close to rank with confidence.", "The gap depends on the order: in r²SCAN+U and on the same k-points, another state, with opposed spins and no net moment, has a gap that is 0.08 eV wider."], "on_the_method": {"known_error": "We have no test on magnets or on bands as narrow as its electrons' and holes', whose masses depend strongly on the functional and the U, and whose real carriers often hop as small polarons."}}, "run_times": {"this_property": ["r²SCAN+U single point with band energies, 4 runs (8 atoms, 6×6×6 k-mesh, spin-polarised): from 18 s (bands at 1 k-point) to 28 s (bands at 54 k-points) on 4 vCPUs (Intel Xeon), summing to 97 s.", "r²SCAN+U single point with band energies, 3 runs (8 atoms, 6×6×6 k-mesh, spin-polarised): from 13 s (bands at 68 k-points) to 36 s (bands at 320 k-points) on 16 vCPUs (Intel Xeon), summing to 73 s.", "BoltzTraP2, band interpolation and Boltzmann transport (8 atoms, 7 bands, 180 irreducible k-points): 11 s on 4 vCPUs (AMD EPYC).", "Together these used 27 vCPU-minutes."]}}